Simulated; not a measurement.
{"formula": "ZnSe", "space_group": "F-43m", "property": "the optical frequencies, with the atoms that move in each", "method": {"name": "lattice dynamics at Γ, starting from the crystal as relaxed in revTPSS", "program": "VASP 6.6.1", "run_in": "revTPSS", "as_run": ["VASP calculated the vibrations at Γ from displacements in revTPSS, for the relaxed crystal."], "in_general": "The harmonic frequencies at the zone centre of the primitive cell are calculated in the ground state's own method and magnetic order, for a metal or an insulator. They leave out the longitudinal shift, anharmonicity and the rest of the zone, so they can't show that a crystal is stable. Against 15 or more crystals' measurements, r²SCAN's and HSE06's highest frequency was typically 2 or 3% off, more if soft. Our DFT code gives the force constants, or VASP the forces on displaced atoms, from which our own scripts take them. The scripts impose the crystal's symmetry and the acoustic sum rule, and find the modes."}, "notes": ["VASP calculated the vibrations at Γ from displacements in revTPSS, for the relaxed crystal."], "structure": {"cell": {"a": 5.679}, "sites": [["Zn", "4a", 0, 0, 0], ["Se", "4c", 0.25, 0.25, 0.25]], "relaxed_in": "revTPSS", "starting_structure": "a measured one from the Crystallography Open Database"}, "values": {"lowest_optical_vibration_at_Γ_in_cm⁻¹": 199, "highest_vibration_at_Γ_without_the_longitudinal_shift_in_cm⁻¹": 199}, "notes_on_the_results": {"notes": ["Optical vibrations at Γ in cm⁻¹: 199 (×3). Its kinetic energy is 55% Zn and 45% Se. In a polar crystal these are the transverse frequencies.", "Each element's frequency in cm⁻¹, if one of its atoms moved in every primitive cell, all in step, with the other atoms held, as a root mean square over sites and directions: Zn 147 and Se 134. The root mean square of all the frequencies at Γ, with the three acoustic ones as zero, is 141 cm⁻¹."]}, "run_times": {"this_calculation": ["VASP, revTPSS forces in one displaced cell for Γ phonons, 2 runs (2 atoms, 8×8×8 k-mesh): 19 to 24 s each on 16 vCPUs (AMD EPYC)."]}}